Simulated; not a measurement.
{"formula": "CuH", "space_group": "P6_3mc", "property": "relaxed structure and ground state", "method": {"name": "B3LYP", "program": "dft", "in_general": "The crystal is relaxed with density functional theory in a plane-wave PAW code, using B3LYP, a hybrid functional that was fitted to molecules, with a fifth of exact exchange, with spin. DFT starts from a learned potential's guess (PET-MAD or PET-OMat) where that lies near the starting structure, and from the starting structure too where the guess goes far. A few collinear magnetic orders are tried wherever a moment survives, and the relaxation keeps the starting symmetry unless such an order lowers it. All this is at 0 K, for perfectly ordered crystals, without zero-point energy, spin–orbit coupling, a Hubbard U or long-range dispersion forces. Here r²SCAN relaxes each crystal first and searches its magnetic orders. B3LYP then relaxes it again on a coarser k-mesh, and its energy is corrected to the usual mesh by the change that r²SCAN shows between the two. In HSE06, where we tested it, that leaves an error of about 2 meV per atom in an insulator, and up to 20 in a metal. Where both functionals give a crystal no moments and a gap of over 0.15 eV, and r²SCAN shows that the coarser mesh displaces its structure, that is corrected in the same way."}, "structure": {"cell": {"a": 2.907, "c": 4.677}, "sites": [["Cu", "2b", "1/3", "2/3", 0], ["H", "2b", "1/3", "2/3", 0.3796]], "relaxed_in": "B3LYP", "starting_structure": "a measured one from the Crystallography Open Database", "before_relaxation": {"space_group": "P6_3mc", "cell": {"a": 2.893, "c": 4.614}, "sites": [["Cu", "2b", "1/3", "2/3", 0], ["H", "2b", "1/3", "2/3", 0.385]]}}, "values": {"volume_Å3_per_atom": 8.56, "density_g_per_cm3": 6.26, "formation_energy_eV_per_atom": 0.086, "band_gap_eV": 1.9, "least_direct_gap_eV": 3.19, "magnetic_order": "none"}, "measured": ["Measured at an unlisted temperature: a = 2.893 Å and c = 4.614 Å (Wyckoff, Crystal Structures, volume 1, 1963; COD 9008866). The relaxed volume is 2.4% larger. In the measured cell, the relaxed fractional coordinates put every atom within 0.02 Å of its measured place."], "notes_on_the_results": {"notes": ["Relaxed CuH: space group P6_3mc, 4 atoms in the primitive cell, 8.56 Å³ per atom, 6.26 g/cm³", "Neighbours: Cu has 4 H (3 at 1.77 and 1 at 1.78 Å) and 12 Cu (6 at 2.88 and 6 at 2.91 Å) [CuH₄ tetrahedron]. H has 4 Cu (3 at 1.77 and 1 at 1.78 Å).", "Formation energy: 0.086 eV per atom, from fcc Cu (space group Fm-3m) and H₂ molecules.", "Magnetism: no moments. No lower state with moments came from a search in r²SCAN, or from a start with high spins in B3LYP.", "r²SCAN had relaxed the crystal to 7.87 Å³ per atom.", "Band gap (B3LYP): 1.90 eV, indirect, from a point near k = (0.24, 0.24, 0) to Γ. The least direct gap is 3.19 eV, at a point near k = (0.33, 0.32, 0). On this structure r²SCAN's gap is 0.68 eV, and its least direct gap is 1.80 eV. Here k is in the reciprocal axes of the conventional cell."]}, "run_times": {"this_calculation": ["r²SCAN single point, 5 runs (4 atoms): from 2 s (320 k-points) to 3 s (1,568 k-points) on 4 vCPUs (AMD EPYC), summing to 14 s.", "r²SCAN relaxation (4 atoms, 726 k-points, 7 steps): 4 s on 4 vCPUs (AMD EPYC).", "B3LYP single point, 3 runs (4 atoms): from 6 s (320 k-points, spin-polarised) to 11 s (320 k-points) on 16 vCPUs, summing to 26 s.", "B3LYP single point, 2 runs (4 atoms, 320 k-points): 5 s and 9 s (spin-polarised) on 16 vCPUs (AMD EPYC).", "PBEsol+U single point (4 atoms, 100 k-points, spin-polarised): 2 s on 4 vCPUs (AMD EPYC).", "B3LYP relaxation (4 atoms, 320 k-points, 6 steps): 11 s on 16 vCPUs (AMD EPYC).", "r²SCAN single point with band energies, 5 runs (4 atoms, 847 k-points): from 3 s (bands at 260 k-points) to 3 s (bands at 14 k-points) on 4 vCPUs (AMD EPYC), summing to 15 s.", "B3LYP single point with band energies (4 atoms, 486 k-points, bands at 2 k-points): 7 s on 16 vCPUs (AMD EPYC).", "Together these used 18 vCPU-minutes."]}}